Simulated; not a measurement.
{"material": "amorphous Ge₀.₈Hf₀.₂O₂ on GaN", "family": "amorphous insulators on GaN and silicon carbide", "design": {"channel": "GaN", "host": "Ge", "guest": "Hf", "share": 0.2, "nitrogen": 0}, "what": "one cell of amorphous Ge₀.₈Hf₀.₂O₂", "formula": "Hf7Ge28O70", "method": "Quenched from the melt with the learned potential PET-MAD, which also gave the vibrations, and relaxed with its cell in r²SCAN (our DFT code). The gap with vibrations is from one snapshot, so its difference from the gap at rest is noisy. A gap is at Γ. It passes over one filled level for every 20 anions, and up to as many empty ones that are spread over fewer than ten atoms. The optical permittivity is from r²SCAN in VASP.", "check_against_measurements": {"summary": "Barriers for holes were compared with 18 photoemission values from three groups, mostly of simple oxides on GaN. A change of insulator within one group's values was 0.63 eV off, against 1.03 eV for predicting no change, but among the metal oxides alone it was hardly better than predicting no change. Barriers for electrons failed the same check (1.6 eV off, no better than no change), and oxynitrides, the interface's own dipole and the other properties are unchecked.", "properties": {"barrier for holes": {"bar": "missed, with an error in a change of 0.63 eV, where 0.5 was allowed and predicting no change gives 1.03", "least_change_taken_as_resolved": "0.65 eV"}}, "failed": {"barrier for electrons": "an error in a change of 1.63 eV, against a bar of 0.50 and 1.60 for predicting no change"}}, "known_limit": "Against 12 measured cases on GaN and SiC, ten of this method's conduction edges were within about 0.8 eV, as often high as low. MgO's was about 3 eV too low, and that of an oxide of Al and Ti 1.5 eV too high. So a change in the barrier for electrons between insulators was no better than predicting none.", "caveats": ["By our own rule, a cell is partly crystallised if its cations' strongest Bragg peak is over half a perfect crystal's. Glassy ones have 0.15 to 0.4 of it, and some lie between.", "The hybrid's gaps of these glasses can miss those of real films by about 2 eV either way. Silica's is 9.9 eV against a measured 8.9 (Afanas'ev and Stesmans, 2000), and MgO's barriers on GaN are 2.3 eV for holes and 0.1 for electrons, against a measured 1.2 and 2.8 (Supardan and colleagues, 2019)."], "quench_ps": 15.3, "partly_crystallised": false, "density_g_cm3": 4.478, "optical_permittivity_zz": 2.765, "gap_ev": {"r2scan": 3.651, "hse06": 4.816, "dielectric_dependent_pbe0": 6.737, "dielectric_dependent_pbe0_with_vibrations": 6.637}, "cations": {"Ge": {"anions_around": 4.179, "median_bond_angstrom": 1.753}, "Hf": {"anions_around": 6.0, "median_bond_angstrom": 2.125}}, "largest_force_left_ev_angstrom": 0.044, "structure_from_learned_potential": {"lattice_angstrom": [[11.877, 0.0, 0.0], [0.0, 11.877, 0.0], [0.0, 0.0, 11.877]], "sites_fractional": [["Ge", 0.0707, 0.2029, 0.5472], ["O", 0.1787, 0.4778, 0.3895], ["Ge", 0.5161, 0.5354, 0.9804], ["Hf", 0.6328, 0.265, 0.5153], ["Ge", 0.6922, 0.727, 0.4056], ["O", 0.2446, 0.4971, 0.6133], ["O", 0.9436, 0.7882, 0.1644], ["Ge", 0.988, 0.0105, 0.9045], ["Hf", 0.0253, 0.9474, 0.604], ["O", 0.673, 0.875, 0.4224], ["Ge", 0.9233, 0.4135, 0.9147], ["O", 0.0213, 0.8064, 0.5203], ["O", 0.2222, 0.5981, 0.8549], ["O", 0.7278, 0.4861, 0.73], ["O", 0.8955, 0.8835, 0.9115], ["O", 0.2824, 0.1361, 0.3294], ["O", 0.4029, 0.5184, 0.4316], ["Ge", 0.0985, 0.3049, 0.0709], ["O", 0.8819, 0.3245, 0.803], ["O", 0.114, 0.0198, 0.9896], ["O", 0.7568, 0.7255, 0.03], ["Ge", 0.2758, 0.8266, 0.5161], ["O", 0.1097, 0.0605, 0.4837], ["Ge", 0.7231, 0.6264, 0.1353], ["Ge", 0.2548, 0.2368, 0.8752], ["O", 0.0623, 0.9597, 0.7801], ["Hf", 0.8944, 0.4374, 0.654], ["O", 0.258, 0.9012, 0.3911], ["O", 0.4165, 0.6499, 0.9806], ["O", 0.213, 0.2467, 0.5546], ["O", 0.4115, 0.7137, 0.7453], ["O", 0.5781, 0.6624, 0.4675], ["O", 0.6913, 0.0915, 0.4786], ["O", 0.8143, 0.0597, 0.2898], ["Ge", 0.4268, 0.1738, 0.3196], ["O", 0.866, 0.4517, 0.4886], ["O", 0.4187, 0.4563, 0.064], ["Ge", 0.2697, 0.5517, 0.479], ["Ge", 0.9483, 0.6799, 0.5064], ["O", 0.8042, 0.7124, 0.4984], ["O", 0.8755, 0.8811, 0.6776], ["O", 0.0056, 0.6536, 0.9824], ["Ge", 0.0795, 0.6212, 0.8598], ["Ge", 0.9735, 0.6489, 0.1264], ["O", 0.9628, 0.5895, 0.6196], ["Ge", 0.4713, 0.8344, 0.6813], ["O", 0.5119, 0.0608, 0.2811], ["O", 0.5836, 0.299, 0.6696], ["Ge", 0.0627, 0.5225, 0.3136], ["O", 0.82, 0.2743, 0.6148], ["O", 0.3513, 0.2356, 0.9855], ["O", 0.1201, 0.2634, 0.9313], ["O", 0.4042, 0.9472, 0.744], ["Hf", 0.6596, 0.9913, 0.2992], ["Ge", 0.1999, 0.364, 0.6475], ["O", 0.7552, 0.0799, 0.7036], ["O", 0.2681, 0.3447, 0.7747], ["O", 0.2271, 0.6913, 0.4856], ["O", 0.0072, 0.4946, 0.8166], ["O", 0.6141, 0.8636, 0.6662], ["Ge", 0.7359, 0.5843, 0.8501], ["O", 0.886, 0.0075, 0.5077], ["O", 0.0578, 0.1953, 0.1592], ["O", 0.6137, 0.5393, 0.0988], ["Ge", 0.3579, 0.3329, 0.0988], ["Ge", 0.3348, 0.6988, 0.8725], ["O", 0.805, 0.6929, 0.7841], ["O", 0.9219, 0.0173, 0.0681], ["O", 0.9685, 0.2197, 0.4337], ["O", 0.6963, 0.7024, 0.2618], ["O", 0.8074, 0.4987, 0.9467], ["Ge", 0.9065, 0.7934, 0.7925], ["O", 0.8564, 0.5661, 0.1643], ["Ge", 0.0543, 0.0532, 0.1249], ["Ge", 0.5795, 0.4287, 0.7369], ["O", 0.9982, 0.1311, 0.6562], ["Ge", 0.8642, 0.1799, 0.7291], ["O", 0.9793, 0.3896, 0.0468], ["Ge", 0.5325, 0.5279, 0.5021], ["O", 0.691, 0.9238, 0.1555], ["O", 0.4891, 0.2246, 0.4424], ["O", 0.201, 0.8963, 0.6271], ["Ge", 0.8368, 0.1198, 0.4203], ["O", 0.103, 0.989, 0.2472], ["O", 0.531, 0.4198, 0.8744], ["Hf", 0.2458, 0.9488, 0.7918], ["O", 0.9822, 0.3989, 0.2892], ["O", 0.5067, 0.5209, 0.6476], ["O", 0.0928, 0.5835, 0.1839], ["O", 0.4285, 0.2753, 0.2137], ["O", 0.215, 0.3664, 0.133], ["O", 0.6031, 0.6229, 0.8831], ["O", 0.419, 0.8263, 0.5418], ["Ge", 0.8917, 0.3501, 0.3922], ["O", 0.7727, 0.262, 0.3812], ["O", 0.6249, 0.4226, 0.463], ["Ge", 0.1916, 0.0267, 0.3602], ["O", 0.2524, 0.1117, 0.8057], ["O", 0.9071, 0.1247, 0.8648], ["O", 0.9842, 0.629, 0.3742], ["Hf", 0.8263, 0.8691, 0.0811], ["O", 0.0479, 0.3493, 0.6247], ["O", 0.2636, 0.8245, 0.9003], ["Hf", 0.7345, 0.9558, 0.5982], ["O", 0.0414, 0.7371, 0.7771]]}, "structure_after_r2scan": {"lattice_angstrom": [[11.613, -0.051, 0.099], [-0.051, 12.143, -0.038], [0.099, -0.038, 11.579]], "sites_fractional": [["Ge", 0.0777, 0.2012, 0.5446], ["O", 0.2182, 0.4872, 0.3599], ["Ge", 0.5013, 0.5362, 0.9862], ["Hf", 0.6403, 0.2657, 0.5195], ["Ge", 0.6917, 0.7313, 0.4131], ["O", 0.2472, 0.4976, 0.5992], ["O", 0.9353, 0.7812, 0.1725], ["Ge", 0.9771, 0.0083, 0.9042], ["Hf", 0.0285, 0.9459, 0.5992], ["O", 0.6627, 0.8755, 0.4298], ["Ge", 0.9165, 0.4134, 0.915], ["O", 0.0381, 0.8043, 0.5204], ["O", 0.2156, 0.6042, 0.8554], ["O", 0.7239, 0.4816, 0.7301], ["O", 0.8804, 0.882, 0.9051], ["O", 0.2864, 0.1368, 0.3206], ["O", 0.4307, 0.5482, 0.4298], ["Ge", 0.0846, 0.3003, 0.0763], ["O", 0.8796, 0.3241, 0.801], ["O", 0.1153, 0.0214, 0.981], ["O", 0.746, 0.7158, 0.0385], ["Ge", 0.2832, 0.8294, 0.5179], ["O", 0.1184, 0.0602, 0.4838], ["Ge", 0.7068, 0.6212, 0.1477], ["Ge", 0.2507, 0.2407, 0.8716], ["O", 0.0552, 0.9583, 0.7773], ["Hf", 0.8934, 0.4374, 0.6472], ["O", 0.2704, 0.9038, 0.3898], ["O", 0.4082, 0.6557, 0.99], ["O", 0.2213, 0.2498, 0.5476], ["O", 0.4095, 0.7192, 0.7499], ["O", 0.6224, 0.6568, 0.5216], ["O", 0.6925, 0.0927, 0.4751], ["O", 0.8173, 0.0535, 0.2825], ["Ge", 0.4324, 0.1811, 0.3158], ["O", 0.8783, 0.4457, 0.4772], ["O", 0.3887, 0.4644, 0.0628], ["Ge", 0.2875, 0.5612, 0.4694], ["Ge", 0.9609, 0.6819, 0.4968], ["O", 0.8347, 0.7404, 0.4474], ["O", 0.8715, 0.8769, 0.6674], ["O", 0.9852, 0.6577, 0.9804], ["Ge", 0.0695, 0.624, 0.8591], ["Ge", 0.9632, 0.6447, 0.1312], ["O", 0.9439, 0.5944, 0.6142], ["Ge", 0.4732, 0.8394, 0.6919], ["O", 0.5173, 0.071, 0.2716], ["O", 0.5831, 0.2911, 0.6782], ["Ge", 0.0871, 0.5153, 0.2989], ["O", 0.818, 0.2736, 0.6094], ["O", 0.3452, 0.2386, 0.9871], ["O", 0.1131, 0.2684, 0.9309], ["O", 0.4049, 0.949, 0.7591], ["Hf", 0.6573, 0.9903, 0.302], ["Ge", 0.2051, 0.3675, 0.6394], ["O", 0.7548, 0.0835, 0.7051], ["O", 0.2694, 0.3489, 0.7715], ["O", 0.2386, 0.6949, 0.4873], ["O", 0.002, 0.496, 0.8149], ["O", 0.6187, 0.8703, 0.681], ["Ge", 0.7288, 0.582, 0.8508], ["O", 0.8902, 0.0096, 0.503], ["O", 0.0397, 0.1868, 0.1575], ["O", 0.5995, 0.5326, 0.1051], ["Ge", 0.3486, 0.3356, 0.1022], ["Ge", 0.3272, 0.7052, 0.8796], ["O", 0.7901, 0.6935, 0.782], ["O", 0.922, 0.0036, 0.0666], ["O", 0.9778, 0.2155, 0.4264], ["O", 0.6554, 0.687, 0.2757], ["O", 0.8002, 0.4986, 0.9492], ["Ge", 0.8961, 0.7906, 0.7855], ["O", 0.8436, 0.5661, 0.1811], ["Ge", 0.0554, 0.0486, 0.1224], ["Ge", 0.5747, 0.418, 0.7468], ["O", 0.0005, 0.135, 0.6572], ["Ge", 0.8646, 0.1832, 0.7304], ["O", 0.9651, 0.3847, 0.0513], ["Ge", 0.5488, 0.5308, 0.5189], ["O", 0.6852, 0.9089, 0.1627], ["O", 0.4932, 0.2284, 0.4427], ["O", 0.2077, 0.9006, 0.6315], ["Ge", 0.8419, 0.119, 0.4129], ["O", 0.1115, 0.986, 0.2426], ["O", 0.5261, 0.4147, 0.8883], ["Hf", 0.2413, 0.9558, 0.8028], ["O", 0.0061, 0.3911, 0.2818], ["O", 0.4959, 0.5055, 0.6586], ["O", 0.0913, 0.5774, 0.1637], ["O", 0.4321, 0.2854, 0.2131], ["O", 0.2022, 0.3553, 0.1471], ["O", 0.5915, 0.6168, 0.8836], ["O", 0.4293, 0.8325, 0.5461], ["Ge", 0.9043, 0.3434, 0.381], ["O", 0.7809, 0.2584, 0.3703], ["O", 0.6354, 0.4221, 0.4755], ["Ge", 0.2016, 0.0248, 0.357], ["O", 0.2502, 0.1179, 0.7999], ["O", 0.9038, 0.1262, 0.8692], ["O", 0.0185, 0.6191, 0.3746], ["Hf", 0.8208, 0.8574, 0.0809], ["O", 0.0508, 0.3507, 0.619], ["O", 0.2535, 0.8272, 0.9074], ["Hf", 0.7328, 0.9617, 0.5984], ["O", 0.0343, 0.7364, 0.7726]]}, "run_times": ["r²SCAN and HSE06 on the channel's crystal in our DFT code (4 atoms): 11 s on 16 vCPUs (Intel Xeon).", "melt, quench and vibrations of the glass with PET-MAD, 6 runs (105 atoms): 1,583 to 1,987 s each on 4 vCPUs (AMD EPYC).", "r²SCAN relaxation of the glass in our DFT code, 6 runs (105 atoms): 256 to 707 s each on 16 vCPUs (Intel Xeon).", "levels of the glass in our DFT code, once with HSE06 and twice with dielectric-dependent PBE0, 6 runs (105 atoms): 606 to 902 s each on 16 vCPUs (Intel Xeon).", "melt and quench of the insulator on the channel with PET-MAD, 10 runs (297 atoms): 825 to 1,916 s each on 16 vCPUs (AMD EPYC, Intel Xeon).", "r²SCAN relaxation of the stack in our DFT code, 10 runs (387 atoms): 425 to 1,431 s each on 16 vCPUs (Intel Xeon)."]}